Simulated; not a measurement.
{"formula": "AgAlO2", "space_group": "R-3m", "property": "point defect", "of": {"defect": "Mg on Al's site"}, "method": {"name": "HSE06 supercell at one k-point, with the atoms held where r²SCAN left them after a search in PBEsol, and corrected for its size", "program": "VASP 6.6.1, with our DFT code for the band gap and the permittivities, and pydefect 0.10.1 for the correction", "known_error": "Only two deep acceptors' levels were checked, which were 0.06 and 0.13 eV deeper than measured."}, "notes": ["Charges from +1 to −1 were calculated, in a supercell of 72 atoms whose images lie 9.5 Å apart. There, at one mean-value k-point, away from Γ, VASP relaxed six defect structures with PBEsol, and then, with r²SCAN, the best at each charge that the defect held. A relaxation stops, often at its first step in the second functional, once it is predicted to gain under 4 meV more in the first or 8 meV in the second, and that gain is counted. One that runs out of steps may have up to 50 meV left. The size correction (after Kumagai and Oba) uses a static permittivity of 8.1 to 11.0 by axis.", "Only the nearest neighbours are listed, so longer bonds may be left out.", "The remaining notes are on the crystal's structure and ground state.", "r²SCAN puts Cu's and Ag's filled d levels too high, so such a compound's gap is typically 0.8 to 1.5 eV too narrow, and can close."], "caution": "Some of these results are doubtful; see the notes after them.", "values": {"host_band_gap_eV": 2.8, "stable_charges": [0, -1], "transition_levels": [{"charges": "0/-1", "above_valence_band_eV": 0.15, "below_conduction_band_eV": 2.65, "kind": "shallow acceptor"}]}, "structure": {"cell": {"a": 2.88, "c": 18.39}, "sites": [["Ag", "3a", 0, 0, 0], ["Al", "3b", 0, 0, 0.5], ["O", "6c", 0, 0, 0.1148]], "relaxed_in": "r²SCAN", "starting_structure": "a calculated one from the Materials Cloud three-dimensional crystals database, as copied in the data set Massive Atomic Diversity"}, "ground_state": {"method": "r²SCAN", "program": "our DFT code", "energy_above_hull_meV_per_atom": 0, "magnetic_order": "none"}, "notes_on_the_results": {"notes": ["VASP then ran HSE06 on two of the defect's structures and on the perfect cell, with the atoms held. Those are the states that were stable in r²SCAN or might become so, and the hybrid hasn't tested any other charge. The valence-band top is the perfect cell's highest level, moved by r²SCAN's step from its k-point to the true top, and the gap of 2.8 eV is HSE06's by our DFT code.", "As the Fermi level rises through the gap, the defect's charge goes from 0 to −1. (0/−1) is shallow: no deeper state of its hole was found, and a hydrogen-like model with a calculated band mass of 1.1 free-electron masses binds it by roughly 0.15 eV. No positive state was found to be stable in the gap.", "Counting from the valence-band top, the study from r²SCAN's energies, in the same gap, has (0/−1) shallow, about 0.15 eV from the valence-band top by a hydrogen-like model.", "At a charge of −1, it has 6 O at 2.04 Å, where Al had 6 O at 1.92 Å.", "In HSE06 some of the charge is in a band at a charge of 0, so that state is left out.", "These further numbers aren't settled. A state at a charge of 0 isn't counted, since some of the charge is in a band. If it is counted, then by HSE06's own states, at 0 and −1, (0/−1) lies 0.31 eV above the valence-band top. The energy of so spread a hole depends on the cell. At its one k-point, the perfect crystal's highest filled level lies 0.09 eV below the valence-band top, and the hole gains up to 0.17 eV by exchange with itself.", "A shallow level's depth isn't the hybrid's own, since the model takes its mass and permittivity from the study in r²SCAN. HSE06 often makes so wide a gap too narrow, by a few tenths of an eV or, in the widest, by over 2 eV, so levels may lie further from one edge or both than is given, and one just inside the true gap may be missed."]}, "run_times": {"this_property": ["Our DFT code, r²SCAN single point (4 atoms, 256 k-points): 3 s on 4 vCPUs (AMD EPYC).", "Our DFT code, HSE06 single point with band energies (4 atoms, 256 k-points, bands at 2 k-points): 15 s on 16 vCPUs (AMD EPYC).", "Our DFT code, r²SCAN single point with band energies (4 atoms, 400 k-points, bands at 4 k-points): 5 s on 4 vCPUs (AMD EPYC).", "Our DFT code, r²SCAN DFPT Γ-point phonons, permittivity and Born charges with their ground state (4 atoms, 256 k-points, 256-point k-mesh for the density and further k-points of its own for the field's response): 12 s on 4 vCPUs (AMD EPYC).", "pydefect, finite-size charge corrections, 6 runs: 2 to 3 s each on 4 vCPUs, summing to 13 s.", "Its runs, timed or not, include those on the perfect crystal, and the semilocal search for the defect's structures."]}}